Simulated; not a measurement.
{"formula": "MnSc2O4", "space_group": "Fd-3m", "property": "magnetic ground state among collinear orders", "method": {"name": "r²SCAN+U (U = 1.7 eV on Mn)", "program": "dft", "known_error": "On oxides and halides with a U in our tests, it told rightly whether a magnet has a net moment or is an antiferromagnet in 158 of 184, missed measured ordered moments by 0.3 μB on average, and gave an order to 10 of 11 that really have none. Its competing phases and elements may have used one too. Put on one zero, their energies agreed within 0.13 meV per atom in nine of ten, but about one magnetic run in fifty ended in another state."}, "notes": ["The moments are spins alone, and a site's is that within a sphere whose radius is about 0.4 of its atom's shortest bond.", "In our tests on oxides of divalent Mn or Ni, the gap in r²SCAN with a U was mostly too narrow, by up to 1.8 eV."], "caution": "Some of these results are doubtful; see the notes after them.", "structure": {"origin_choice": 2, "cell": {"a": 8.842}, "sites": [["Mn", "8a", 0.125, 0.125, 0.125], ["Sc", "16d", 0.5, 0.5, 0.5], ["O", "32e", 0.2614, 0.2614, 0.2614]], "relaxed_in": "r²SCAN+U (U = 1.7 eV on Mn)", "starting_structure": "a calculated one from the Open Quantum Materials Database"}, "values": {"magnetic_order": "antiferromagnetic", "kind_of_order_is_decided_in_this_method": true, "net_moment_μB_per_formula_unit": 0.0, "site_moments_μB": {"Mn": [4.12, -4.12]}, "list_of_orders": [{"order": "spins opposed in 3/4 of the Mn–Mn pairs at 3.83 Å", "energy_meV_per_magnetic_atom": -5.6}, {"order": "the ground state's order (spins opposed in all of the Mn–Mn pairs at 3.83 Å)", "energy_meV_per_magnetic_atom": -5.6}, {"order": "spins opposed in half of the Mn–Mn pairs at 3.83 Å", "energy_meV_per_magnetic_atom": -4.6}, {"order": "spins opposed in 1/4 of the Mn–Mn pairs at 3.83 Å", "energy_meV_per_magnetic_atom": -3.1}, {"order": "parallel spins", "energy_meV_per_magnetic_atom": 0}]}, "ground_state": {"method": "r²SCAN+U", "program": "dft", "energy_above_hull_meV_per_atom": 0}, "notes_on_the_results": {"notes": ["By their coarse meshes of k-points, the list's energies can be several meV off.", "Spins are opposed in all of the Mn–Mn pairs at 3.83 Å. The spins form alternating (100) layers, 2.2 Å apart.", "This is the lowest state found from five collinear starts. The list's distances and energies, per Mn, are from rougher runs with fewer k-points, on the structure relaxed from parallel spins. With the full k-points, and relaxed only where that promised a gain, this state lies 5.6 meV per Mn below parallel spins. Relaxing this order promised next to no gain, so its structure is the one to which the parallel start relaxed."]}}